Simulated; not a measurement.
{"material": "amorphous Hf₀.₆Ta₀.₄O₂.₂ on InP", "family": "amorphous insulators on silicon, germanium and other cubic channels", "design": {"channel": "InP", "host": "Hf", "guest": "Ta", "share": 0.4, "nitrogen": 0}, "what": "one periodic stack of amorphous Hf₀.₆Ta₀.₄O₂.₂ and InP(001), with two interfaces", "formula": "Hf27In48Ta18O111P40", "method": "A stack is periodic, with two abrupt interfaces on InP(001), and has no native oxide, interlayer, hydrogen or fixed charge. Both of the channel's faces end in In. The insulator has just enough extra anions to take the electrons of the faces' cut bonds. The insulator was melted and quenched between the faces by the learned potential PET-MAD, with every mass set to 25 u, under restraints that keep the channel whole, its back bonds free of anions, the anions apart and the film unpolarised. Then r²SCAN relaxed it for up to about eight steps at one k-point, with the channel's inner planes held, and lined up the two sides by the potentials at their atoms. The insulator's edges are medians over 6 cells of the glass alone, which PET-MAD quenched and r²SCAN relaxed. They are from PBE0 with 1/ε∞ of exact exchange, in one snapshot of PET-MAD's zero-point and 300 K vibrations. The channel's edges are HSE06's at r²SCAN's lattice, with the valence edge raised as spin–orbit coupling raises r²SCAN's. The code is our DFT code, but for the channel's lattice and spin–orbit shift and the glass's ε∞, which are VASP's.", "check_against_measurements": {"summary": "This method failed its check, against internal photoemission from one group on 12 channels and photoemission from seven groups on silicon. Between channels, a change in the insulator's conduction edge over the channel's valence edge was 0.68 eV off (root mean square), where 0.5 was allowed and predicting no change gives 0.70. A change of insulator was 0.69 eV off for electrons, against 0.64, and 0.87 for holes, against 0.92. Without silica, both were about twice as far off as predicting no change. Against internal photoemission, the conduction edges of insulators other than silica lay 0.5 eV too low on silicon, on average, and 0.5 eV too high on germanium. Barriers for holes were 0.7 eV too high on average, and Al₂O₃'s and HfO₂'s on silicon 0.9 to 2.3 eV too high. Nine of the alloy channels weren't compared, SiGe among them. The channel's gap, which the barrier for electrons subtracts, is unchecked, as are the density, the permittivity and the bonds.", "properties": {}}, "caveats": ["The potential feels no long-range field, and it sets where the ions near the interface end up, and so the interface's dipole. Melting eight pairs again in r²SCAN moved their mean barriers by up to 0.7 eV, and the standard errors leave that out.", "A stack has a gap if r²SCAN gives it over 0.3 eV at its one k-point. The others are averaged in, and the mean is unsound if they are the majority.", "By our own rule, a cell is partly crystallised if its cations' strongest Bragg peak is over half a perfect crystal's. Glassy ones have 0.15 to 0.4 of it, and some lie between.", "The hybrid's gaps of these glasses can miss those of real films by about 2 eV either way. Silica's is 9.9 eV against a measured 8.9 (Afanas'ev and Stesmans, 2000)."], "this_stack": {"electron_barrier_ev": 2.079, "hole_barrier_ev": 2.502, "r2scan_gap_at_one_k_point_ev": 1.673}, "mean_of_all_stacks": {"electron_barrier_ev": 2.285, "hole_barrier_ev": 2.296, "percent_with_a_gap": 100.0}, "partly_crystallised": false, "strongest_bragg_peak_of_the_cations": 0.189, "mean_atom_of_the_channel_faces": {"bonds_to_insulator_anions": 2.625, "bonds_to_insulator_cations": 0.062, "bonds_along_the_face": 0.0, "share_with_under_four_bonds": 0.0}, "largest_force_left_ev_angstrom": 0.273, "quench_ps": 13.8, "structure_from_learned_potential": {"lattice_angstrom": [[11.81, 0.0, 0.0], [0.0, 11.81, 0.0], [0.0, 0.0, 32.413]], "sites_fractional": [["In", 0.987, 0.9922, 0.4612], ["In", 0.2652, 0.2759, 0.4534], ["In", 0.9844, 0.5331, 0.4548], ["In", 0.2446, 0.7194, 0.4511], ["In", 0.4897, 0.9811, 0.4509], ["In", 0.7661, 0.2904, 0.4705], ["In", 0.514, 0.4711, 0.4616], ["In", 0.7776, 0.7659, 0.4699], ["P", 0.1166, 0.3862, 0.4132], ["P", 0.3758, 0.1288, 0.4109], ["P", 0.1222, 0.8709, 0.4134], ["P", 0.389, 0.6102, 0.4105], ["P", 0.6389, 0.3706, 0.4105], ["P", 0.8753, 0.1368, 0.4177], ["P", 0.632, 0.8621, 0.4124], ["P", 0.8641, 0.6437, 0.4068], ["In", 0.9996, 0.2505, 0.3672], ["In", 0.247, 0.999, 0.3662], ["In", 0.0023, 0.7543, 0.3634], ["In", 0.25, 0.4989, 0.3653], ["In", 0.5039, 0.2504, 0.3646], ["In", 0.7518, 0.0029, 0.3689], ["In", 0.5016, 0.7484, 0.3654], ["In", 0.7515, 0.504, 0.3638], ["P", 0.125, 0.125, 0.3188], ["P", 0.375, 0.375, 0.3188], ["P", 0.125, 0.625, 0.3188], ["P", 0.375, 0.875, 0.3188], ["P", 0.625, 0.125, 0.3188], ["P", 0.875, 0.375, 0.3188], ["P", 0.625, 0.625, 0.3188], ["P", 0.875, 0.875, 0.3188], ["In", 0.0, 0.0, 0.2733], ["In", 0.25, 0.25, 0.2733], ["In", 0.0, 0.5, 0.2733], ["In", 0.25, 0.75, 0.2733], ["In", 0.5, 0.0, 0.2733], ["In", 0.75, 0.25, 0.2733], ["In", 0.5, 0.5, 0.2733], ["In", 0.75, 0.75, 0.2733], ["P", 0.125, 0.375, 0.2277], ["P", 0.375, 0.125, 0.2277], ["P", 0.125, 0.875, 0.2277], ["P", 0.375, 0.625, 0.2277], ["P", 0.625, 0.375, 0.2277], ["P", 0.875, 0.125, 0.2277], ["P", 0.625, 0.875, 0.2277], ["P", 0.875, 0.625, 0.2277], ["In", 0.0, 0.25, 0.1822], ["In", 0.25, 0.0, 0.1822], ["In", 0.0, 0.75, 0.1822], ["In", 0.25, 0.5, 0.1822], ["In", 0.5, 0.25, 0.1822], ["In", 0.75, 0.0, 0.1822], ["In", 0.5, 0.75, 0.1822], ["In", 0.75, 0.5, 0.1822], ["P", 0.125, 0.125, 0.1366], ["P", 0.375, 0.375, 0.1366], ["P", 0.125, 0.625, 0.1366], ["P", 0.375, 0.875, 0.1366], ["P", 0.625, 0.125, 0.1366], ["P", 0.875, 0.375, 0.1366], ["P", 0.625, 0.625, 0.1366], ["P", 0.875, 0.875, 0.1366], ["In", 0.994, 0.0084, 0.0939], ["In", 0.2517, 0.2513, 0.0892], ["In", 0.0061, 0.4987, 0.0904], ["In", 0.2588, 0.7412, 0.0912], ["In", 0.5045, 0.9951, 0.0897], ["In", 0.7479, 0.2522, 0.0909], ["In", 0.5042, 0.4963, 0.0923], ["In", 0.7448, 0.7547, 0.09], ["P", 0.1403, 0.3869, 0.0408], ["P", 0.384, 0.125, 0.0443], ["P", 0.1275, 0.8808, 0.0563], ["P", 0.3894, 0.6188, 0.0452], ["P", 0.6226, 0.3742, 0.0449], ["P", 0.8791, 0.1332, 0.0467], ["P", 0.6265, 0.8769, 0.0384], ["P", 0.8732, 0.6237, 0.048], ["In", 0.002, 0.2626, 0.0024], ["In", 0.239, 0.005, 0.0088], ["In", 0.9913, 0.7695, 0.0142], ["In", 0.296, 0.4819, 0.9942], ["In", 0.5128, 0.2401, 0.997], ["In", 0.7557, 0.0171, 0.9992], ["In", 0.5054, 0.7361, 0.9935], ["In", 0.7508, 0.4996, 0.0021], ["O", 0.8016, 0.7532, 0.9118], ["Ta", 0.6194, 0.7049, 0.5668], ["O", 0.7438, 0.8668, 0.7194], ["O", 0.8575, 0.7709, 0.665], ["Ta", 0.4207, 0.5456, 0.7873], ["Hf", 0.2874, 0.82, 0.8311], ["O", 0.4668, 0.7613, 0.5648], ["O", 0.6352, 0.0627, 0.5832], ["O", 0.6559, 0.6252, 0.9719], ["O", 0.568, 0.7473, 0.6789], ["O", 0.4025, 0.3604, 0.9644], ["Ta", 0.0581, 0.6511, 0.8885], ["O", 0.8362, 0.9266, 0.4887], ["O", 0.0602, 0.1121, 0.7007], ["O", 0.4218, 0.9018, 0.8543], ["Hf", 0.1285, 0.6743, 0.5472], ["O", 0.1165, 0.1218, 0.9884], ["Hf", 0.1205, 0.121, 0.9266], ["Hf", 0.9535, 0.673, 0.625], ["Ta", 0.5722, 0.9353, 0.844], ["O", 0.4142, 0.449, 0.6585], ["Hf", 0.3774, 0.594, 0.8939], ["O", 0.9417, 0.2851, 0.7643], ["O", 0.2952, 0.6052, 0.9473], ["Ta", 0.8858, 0.2022, 0.5662], ["O", 0.7132, 0.2756, 0.6814], ["Hf", 0.6456, 0.6654, 0.9118], ["O", 0.2054, 0.8346, 0.5587], ["O", 0.1959, 0.9513, 0.9444], ["O", 0.2682, 0.7765, 0.7734], ["Hf", 0.669, 0.1705, 0.9145], ["Hf", 0.1695, 0.9026, 0.7563], ["O", 0.2482, 0.9273, 0.7038], ["O", 0.3986, 0.9797, 0.5479], ["O", 0.8176, 0.7451, 0.7799], ["O", 0.9114, 0.6123, 0.7224], ["Hf", 0.8061, 0.7378, 0.8392], ["Hf", 0.0453, 0.9482, 0.5735], ["O", 0.9992, 0.5421, 0.9226], ["O", 0.617, 0.9583, 0.7909], ["O", 0.1298, 0.7174, 0.98], ["O", 0.4917, 0.7263, 0.926], ["O", 0.669, 0.8119, 0.5243], ["O", 0.6469, 0.8061, 0.8618], ["Hf", 0.0158, 0.9919, 0.8411], ["O", 0.7101, 0.7803, 0.6037], ["O", 0.0134, 0.5644, 0.57], ["O", 0.8923, 0.0352, 0.5732], ["O", 0.525, 0.9104, 0.6311], ["Hf", 0.6821, 0.8568, 0.6588], ["O", 0.2786, 0.4609, 0.7892], ["Ta", 0.8766, 0.7737, 0.7264], ["O", 0.0689, 0.9825, 0.5156], ["O", 0.0807, 0.0462, 0.7805], ["O", 0.8439, 0.3661, 0.5734], ["O", 0.6331, 0.3627, 0.5081], ["O", 0.7716, 0.4324, 0.7519], ["O", 0.2971, 0.6705, 0.5158], ["Ta", 0.2585, 0.146, 0.8179], ["Hf", 0.5938, 0.4375, 0.5599], ["O", 0.233, 0.1633, 0.5025], ["O", 0.7052, 0.5722, 0.5486], ["O", 0.4699, 0.6043, 0.7391], ["Ta", 0.8821, 0.894, 0.9204], ["O", 0.3477, 0.8315, 0.9843], ["O", 0.6158, 0.1879, 0.7463], ["Hf", 0.333, 0.4979, 0.5363], ["O", 0.8994, 0.8854, 0.9792], ["O", 0.0723, 0.9151, 0.6376], ["O", 0.2617, 0.2139, 0.9217], ["O", 0.7093, 0.6019, 0.8516], ["O", 0.0213, 0.2619, 0.9351], ["O", 0.4294, 0.4004, 0.5765], ["O", 0.1684, 0.5526, 0.859], ["O", 0.1607, 0.2854, 0.8273], ["O", 0.8894, 0.4145, 0.4918], ["O", 0.4966, 0.5492, 0.5221], ["Ta", 0.3961, 0.2829, 0.9069], ["Hf", 0.1673, 0.0297, 0.6566], ["Hf", 0.8705, 0.5181, 0.5424], ["O", 0.7556, 0.4628, 0.9065], ["Ta", 0.9692, 0.1307, 0.7479], ["O", 0.8374, 0.5523, 0.6186], ["O", 0.7293, 0.3489, 0.8226], ["O", 0.6471, 0.3391, 0.607], ["O", 0.3239, 0.239, 0.6805], ["Hf", 0.2414, 0.5494, 0.6487], ["O", 0.2319, 0.3759, 0.6245], ["O", 0.5386, 0.4744, 0.8139], ["O", 0.3572, 0.4078, 0.4816], ["O", 0.5078, 0.9487, 0.7136], ["O", 0.9548, 0.6556, 0.8473], ["O", 0.9196, 0.3984, 0.6825], ["O", 0.1085, 0.6304, 0.4867], ["Hf", 0.5202, 0.5861, 0.6694], ["Ta", 0.6497, 0.4415, 0.8604], ["O", 0.5629, 0.5888, 0.6078], ["O", 0.2419, 0.582, 0.5839], ["O", 0.3693, 0.8586, 0.4771], ["O", 0.9807, 0.3907, 0.8538], ["O", 0.1407, 0.09, 0.596], ["O", 0.8735, 0.3879, 0.9783], ["O", 0.3306, 0.9837, 0.6375], ["O", 0.2699, 0.2238, 0.7645], ["Hf", 0.6362, 0.3486, 0.7282], ["O", 0.6177, 0.0624, 0.8717], ["Hf", 0.8754, 0.2743, 0.8302], ["O", 0.878, 0.8915, 0.8555], ["O", 0.6911, 0.03, 0.6699], ["O", 0.385, 0.6553, 0.8308], ["Hf", 0.7193, 0.9967, 0.5288], ["O", 0.3359, 0.1898, 0.586], ["O", 0.789, 0.1687, 0.521], ["O", 0.3517, 0.4273, 0.8856], ["O", 0.1202, 0.8614, 0.8266], ["O", 0.375, 0.195, 0.8507], ["O", 0.0308, 0.2326, 0.5496], ["O", 0.833, 0.0671, 0.7393], ["O", 0.8179, 0.2462, 0.8903], ["O", 0.0315, 0.7932, 0.9136], ["O", 0.4629, 0.381, 0.7409], ["O", 0.4991, 0.1864, 0.6357], ["Hf", 0.4115, 0.8623, 0.6761], ["O", 0.2263, 0.4529, 0.7053], ["Ta", 0.3522, 0.8329, 0.5344], ["Ta", 0.3742, 0.3147, 0.6266], ["O", 0.355, 0.6779, 0.6637], ["O", 0.0416, 0.4779, 0.7757], ["Ta", 0.1337, 0.4367, 0.8196], ["O", 0.7652, 0.0041, 0.9313], ["O", 0.0912, 0.6223, 0.6524], ["O", 0.6502, 0.4794, 0.6815], ["Ta", 0.3152, 0.3352, 0.7254], ["Hf", 0.9107, 0.39, 0.9179], ["O", 0.6771, 0.1706, 0.9766], ["Hf", 0.67, 0.1663, 0.6341], ["O", 0.4955, 0.1732, 0.9346], ["O", 0.2169, 0.3676, 0.5422], ["O", 0.0111, 0.8483, 0.7378], ["Ta", 0.1961, 0.2153, 0.5532], ["O", 0.5997, 0.0403, 0.4944], ["O", 0.8759, 0.647, 0.5021], ["O", 0.0006, 0.7764, 0.577], ["O", 0.8367, 0.2122, 0.6228], ["O", 0.9133, 0.116, 0.8173], ["O", 0.9888, 0.019, 0.9042], ["O", 0.5775, 0.3135, 0.8876], ["Hf", 0.4548, 0.0451, 0.6002], ["Ta", 0.232, 0.7934, 0.948], ["O", 0.155, 0.0873, 0.8609], ["Hf", 0.6518, 0.0281, 0.7343], ["O", 0.539, 0.5373, 0.8943], ["Ta", 0.9177, 0.4561, 0.7347], ["Hf", 0.7878, 0.3973, 0.6384], ["O", 0.2442, 0.7413, 0.8892], ["O", 0.2858, 0.9936, 0.7989]]}, "structure_after_r2scan": {"lattice_angstrom": [[11.81, 0.0, 0.0], [0.0, 11.81, 0.0], [0.0, 0.0, 32.413]], "sites_fractional": [["In", 0.9735, 0.9917, 0.4623], ["In", 0.2521, 0.2788, 0.4566], ["In", 0.976, 0.5328, 0.45], ["In", 0.2316, 0.7182, 0.451], ["In", 0.4739, 0.9774, 0.4518], ["In", 0.7506, 0.2869, 0.4679], ["In", 0.504, 0.4719, 0.4615], ["In", 0.7545, 0.7663, 0.4681], ["P", 0.1119, 0.3869, 0.4122], ["P", 0.3661, 0.1317, 0.4131], ["P", 0.1143, 0.8733, 0.4143], ["P", 0.3816, 0.6116, 0.4115], ["P", 0.6309, 0.3749, 0.4089], ["P", 0.8679, 0.1358, 0.417], ["P", 0.6205, 0.8642, 0.4121], ["P", 0.8557, 0.6497, 0.4046], ["In", 0.9963, 0.2472, 0.3671], ["In", 0.2437, 0.9976, 0.3669], ["In", 0.0018, 0.7542, 0.3632], ["In", 0.2487, 0.4971, 0.3651], ["In", 0.4994, 0.2474, 0.3654], ["In", 0.7493, 0.0007, 0.3688], ["In", 0.4969, 0.745, 0.3651], ["In", 0.7507, 0.5029, 0.3632], ["P", 0.125, 0.125, 0.3188], ["P", 0.375, 0.375, 0.3188], ["P", 0.125, 0.625, 0.3188], ["P", 0.375, 0.875, 0.3188], ["P", 0.625, 0.125, 0.3188], ["P", 0.875, 0.375, 0.3188], ["P", 0.625, 0.625, 0.3188], ["P", 0.875, 0.875, 0.3188], ["In", 0.0, 0.0, 0.2733], ["In", 0.25, 0.25, 0.2733], ["In", 0.0, 0.5, 0.2733], ["In", 0.25, 0.75, 0.2733], ["In", 0.5, 0.0, 0.2733], ["In", 0.75, 0.25, 0.2733], ["In", 0.5, 0.5, 0.2733], ["In", 0.75, 0.75, 0.2733], ["P", 0.125, 0.375, 0.2277], ["P", 0.375, 0.125, 0.2277], ["P", 0.125, 0.875, 0.2277], ["P", 0.375, 0.625, 0.2277], ["P", 0.625, 0.375, 0.2277], ["P", 0.875, 0.125, 0.2277], ["P", 0.625, 0.875, 0.2277], ["P", 0.875, 0.625, 0.2277], ["In", 0.0, 0.25, 0.1822], ["In", 0.25, 0.0, 0.1822], ["In", 0.0, 0.75, 0.1822], ["In", 0.25, 0.5, 0.1822], ["In", 0.5, 0.25, 0.1822], ["In", 0.75, 0.0, 0.1822], ["In", 0.5, 0.75, 0.1822], ["In", 0.75, 0.5, 0.1822], ["P", 0.125, 0.125, 0.1366], ["P", 0.375, 0.375, 0.1366], ["P", 0.125, 0.625, 0.1366], ["P", 0.375, 0.875, 0.1366], ["P", 0.625, 0.125, 0.1366], ["P", 0.875, 0.375, 0.1366], ["P", 0.625, 0.625, 0.1366], ["P", 0.875, 0.875, 0.1366], ["In", 0.9992, 0.0015, 0.0925], ["In", 0.2517, 0.2494, 0.0894], ["In", 0.0037, 0.5002, 0.088], ["In", 0.2547, 0.742, 0.0912], ["In", 0.503, 0.9969, 0.0912], ["In", 0.7471, 0.2543, 0.0901], ["In", 0.5052, 0.4938, 0.0924], ["In", 0.7557, 0.7484, 0.0897], ["P", 0.1391, 0.3797, 0.0393], ["P", 0.3808, 0.1206, 0.0441], ["P", 0.1237, 0.8709, 0.0513], ["P", 0.3783, 0.608, 0.0462], ["P", 0.6202, 0.3749, 0.0422], ["P", 0.879, 0.1305, 0.0473], ["P", 0.6328, 0.8795, 0.0435], ["P", 0.8783, 0.6264, 0.04], ["In", 0.0052, 0.2482, 0.0016], ["In", 0.2482, 0.9897, 0.0065], ["In", 0.0028, 0.7661, 0.9994], ["In", 0.2954, 0.4685, 0.9924], ["In", 0.5074, 0.2337, 0.9962], ["In", 0.7528, 0.0179, 0.0005], ["In", 0.5125, 0.7332, 0.0076], ["In", 0.7447, 0.501, 0.9972], ["O", 0.7613, 0.758, 0.9126], ["Ta", 0.5941, 0.6961, 0.5663], ["O", 0.7137, 0.8579, 0.7203], ["O", 0.8306, 0.7643, 0.6659], ["Ta", 0.4037, 0.5221, 0.7841], ["Hf", 0.2669, 0.8004, 0.8269], ["O", 0.4434, 0.7598, 0.5665], ["O", 0.6203, 0.0721, 0.5822], ["O", 0.6225, 0.6328, 0.9682], ["O", 0.5189, 0.7564, 0.6783], ["O", 0.3958, 0.3447, 0.9606], ["Ta", 0.0531, 0.6429, 0.8956], ["O", 0.8209, 0.9228, 0.4882], ["O", 0.0437, 0.1224, 0.7008], ["O", 0.4001, 0.8895, 0.8468], ["Hf", 0.105, 0.6735, 0.5471], ["O", 0.1157, 0.098, 0.9864], ["Hf", 0.1141, 0.0994, 0.9255], ["Hf", 0.9201, 0.6675, 0.6231], ["Ta", 0.5506, 0.9296, 0.8395], ["O", 0.3976, 0.4145, 0.6656], ["Hf", 0.3416, 0.5626, 0.886], ["O", 0.9186, 0.2816, 0.7656], ["O", 0.2935, 0.579, 0.9429], ["Ta", 0.857, 0.2123, 0.5651], ["O", 0.6714, 0.2715, 0.6872], ["Hf", 0.5974, 0.6779, 0.9086], ["O", 0.185, 0.8313, 0.5579], ["O", 0.2222, 0.9346, 0.9377], ["O", 0.2455, 0.7681, 0.7684], ["Hf", 0.6559, 0.156, 0.9137], ["Hf", 0.1484, 0.8958, 0.7533], ["O", 0.2312, 0.9367, 0.7024], ["O", 0.3797, 0.9777, 0.5447], ["O", 0.8023, 0.7419, 0.7834], ["O", 0.885, 0.6081, 0.724], ["Hf", 0.7953, 0.7253, 0.8428], ["Hf", 0.0215, 0.9536, 0.5754], ["O", 0.001, 0.5196, 0.9246], ["O", 0.6004, 0.9512, 0.7871], ["O", 0.1571, 0.7203, 0.9704], ["O", 0.4366, 0.7354, 0.9167], ["O", 0.6494, 0.8018, 0.5249], ["O", 0.6242, 0.7995, 0.8566], ["Hf", 0.0007, 0.9825, 0.84], ["O", 0.6823, 0.7751, 0.6048], ["O", 0.9804, 0.5667, 0.5677], ["O", 0.8693, 0.041, 0.5725], ["O", 0.5097, 0.9234, 0.631], ["Hf", 0.6559, 0.8522, 0.6593], ["O", 0.2558, 0.4492, 0.7879], ["Ta", 0.8512, 0.7681, 0.7277], ["O", 0.0499, 0.9823, 0.5176], ["O", 0.0626, 0.0385, 0.7786], ["O", 0.7803, 0.3576, 0.5561], ["O", 0.6035, 0.3561, 0.5035], ["O", 0.7493, 0.4349, 0.7557], ["O", 0.2792, 0.6667, 0.5157], ["Ta", 0.2421, 0.1342, 0.8141], ["Hf", 0.5912, 0.4256, 0.5582], ["O", 0.1935, 0.1725, 0.504], ["O", 0.6901, 0.5672, 0.55], ["O", 0.4414, 0.5948, 0.7372], ["Ta", 0.8578, 0.8872, 0.9208], ["O", 0.3697, 0.8344, 0.9882], ["O", 0.6132, 0.1856, 0.7578], ["Hf", 0.3218, 0.5007, 0.5369], ["O", 0.8826, 0.8902, 0.9796], ["O", 0.0593, 0.9295, 0.6383], ["O", 0.2515, 0.1952, 0.92], ["O", 0.6922, 0.5959, 0.8579], ["O", 0.0126, 0.2404, 0.9344], ["O", 0.4193, 0.3993, 0.5773], ["O", 0.1572, 0.531, 0.8613], ["O", 0.1392, 0.2695, 0.8213], ["O", 0.8779, 0.4136, 0.4845], ["O", 0.49, 0.5533, 0.5253], ["Ta", 0.3868, 0.2602, 0.9051], ["Hf", 0.1539, 0.0478, 0.6558], ["Hf", 0.8491, 0.5117, 0.5353], ["O", 0.7439, 0.4386, 0.9082], ["Ta", 0.9541, 0.1295, 0.7482], ["O", 0.809, 0.5422, 0.6216], ["O", 0.7131, 0.3454, 0.8251], ["O", 0.6246, 0.3447, 0.6121], ["O", 0.291, 0.2167, 0.675], ["Hf", 0.1949, 0.5231, 0.6449], ["O", 0.2133, 0.3576, 0.6181], ["O", 0.5308, 0.4667, 0.8115], ["O", 0.3476, 0.4121, 0.4824], ["O", 0.4893, 0.9816, 0.7126], ["O", 0.9479, 0.6492, 0.854], ["O", 0.8851, 0.393, 0.6863], ["O", 0.0863, 0.6365, 0.4862], ["Hf", 0.479, 0.5861, 0.6702], ["Ta", 0.6343, 0.4356, 0.8642], ["O", 0.5419, 0.5874, 0.6114], ["O", 0.2109, 0.5737, 0.5822], ["O", 0.3542, 0.8518, 0.4765], ["O", 0.966, 0.3757, 0.8542], ["O", 0.1188, 0.1021, 0.5959], ["O", 0.8684, 0.3782, 0.9786], ["O", 0.3143, 0.9961, 0.6347], ["O", 0.2572, 0.2116, 0.7599], ["Hf", 0.6109, 0.3422, 0.7387], ["O", 0.6013, 0.0519, 0.8691], ["Hf", 0.8566, 0.2637, 0.8312], ["O", 0.8647, 0.88, 0.8566], ["O", 0.68, 0.0263, 0.6695], ["O", 0.3606, 0.637, 0.8257], ["Hf", 0.7092, 0.997, 0.5284], ["O", 0.3221, 0.1886, 0.5801], ["O", 0.7776, 0.1599, 0.5155], ["O", 0.3379, 0.398, 0.8786], ["O", 0.102, 0.8534, 0.823], ["O", 0.3606, 0.1754, 0.8475], ["O", 0.0035, 0.2569, 0.5556], ["O", 0.8216, 0.0601, 0.7368], ["O", 0.8068, 0.2289, 0.8902], ["O", 0.9863, 0.7654, 0.9246], ["O", 0.4371, 0.3696, 0.7449], ["O", 0.4806, 0.1841, 0.6336], ["Hf", 0.3957, 0.8938, 0.6777], ["O", 0.1899, 0.4252, 0.7019], ["Ta", 0.3318, 0.83, 0.5341], ["Ta", 0.3645, 0.306, 0.6236], ["O", 0.3167, 0.627, 0.6599], ["O", 0.0214, 0.4757, 0.7779], ["Ta", 0.1159, 0.4236, 0.8195], ["O", 0.7471, 0.0022, 0.9305], ["O", 0.053, 0.6079, 0.6505], ["O", 0.6193, 0.4857, 0.6892], ["Ta", 0.2952, 0.3193, 0.7186], ["Hf", 0.9035, 0.3718, 0.919], ["O", 0.6677, 0.1665, 0.9758], ["Hf", 0.6545, 0.1671, 0.6354], ["O", 0.4843, 0.1514, 0.9331], ["O", 0.1995, 0.3779, 0.5384], ["O", 0.9875, 0.8421, 0.7356], ["Ta", 0.1713, 0.2297, 0.5554], ["O", 0.5835, 0.0328, 0.4957], ["O", 0.8462, 0.6422, 0.4986], ["O", 0.9792, 0.7792, 0.5785], ["O", 0.8111, 0.2251, 0.6211], ["O", 0.8971, 0.1063, 0.8164], ["O", 0.9823, 0.9969, 0.9042], ["O", 0.5616, 0.3028, 0.8879], ["Hf", 0.4399, 0.0481, 0.5952], ["Ta", 0.2793, 0.7843, 0.9435], ["O", 0.1404, 0.0758, 0.8583], ["Hf", 0.6441, 0.0322, 0.7347], ["O", 0.513, 0.5334, 0.8926], ["Ta", 0.8949, 0.4521, 0.7381], ["Hf", 0.7349, 0.4171, 0.6519], ["O", 0.2154, 0.7257, 0.8854], ["O", 0.2658, 0.9841, 0.7938]]}, "definitions": "The barrier for holes is the channel's valence edge less the insulator's, and that for electrons is the insulator's conduction edge less the channel's. By our own rule, the glass's valence edge passes over one filled level for every 20 anions, which in oxides usually puts it 0.2 to 0.7 eV under the highest, and with nitrogen can put it further. Its conduction edge passes over up to as many empty levels that are spread over fewer than ten atoms.", "run_times": ["r²SCAN and HSE06 on the channel's crystal in our DFT code (8 atoms): 28 s on 16 vCPUs (AMD EPYC).", "melt, quench and vibrations of the glass with PET-MAD, 6 runs (96 atoms): 2,324 to 2,488 s each on 4 vCPUs (AMD EPYC).", "r²SCAN relaxation of the glass in our DFT code, 6 runs (96 atoms): 133 to 468 s each on 16 vCPUs (AMD EPYC, Intel Xeon).", "levels of the glass in our DFT code, once with HSE06 and twice with dielectric-dependent PBE0, 6 runs (96 atoms): 323 to 641 s each on 16 vCPUs (AMD EPYC, Intel Xeon).", "melt and quench of the insulator on the channel with PET-MAD, 10 runs (244 atoms): 1,042 to 1,376 s each on 16 vCPUs (AMD EPYC).", "r²SCAN relaxation of the stack in our DFT code, 10 runs (244 atoms): 355 to 905 s each on 16 vCPUs (AMD EPYC, Intel Xeon)."]}